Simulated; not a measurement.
{"formula": "TiNbVZn", "space_group": "P4mm", "property": "optical response and colour of a metal", "method": {"name": "r²SCAN", "program": "dft", "known_error": "In our tests on 21 metals, its reflectance near 633 nm missed the measured one by 4 percentage points in the median, but by 19 to 28 in copper, TiN and AuAl₂, and in an earlier test by 38 in VN."}, "notes": ["The spectrum is that of independent particles, without local fields or spin–orbit coupling. The free electrons' damping isn't calculated, but taken as 0.1 eV. The transitions between bands are smeared by 0.1 eV, and their lifetimes, which would smooth peaks and dips, are left out.", "A reflectance is a flat surface's at normal incidence, and the colour is that of its mirror reflection in daylight. They and ε are means over polarisations. The film is free-standing and has that mean ε, and the sunlight is AM1.5G. The sphere is far smaller than the wavelength, and a value for a range is a mean over photon energy. The dip is the lowest clear local minimum from 390 to 750 nm, and its place is only rough.", "These are the figures of the magnetic order that is given, and can change much with that order. The plasma energy and colour can be far off if the moments are false.", "The lowest plasmon is taken as the first energy at which ε₁ rises through zero with an ε₂ under 2, or under 5 if that zero is sharp. The strongest peak of energy loss can lie far higher. Over 8 eV ε₁ often grazes zero, so the plasmon can be many eV wide, and another zero could have counted. Its energy hasn't been tested against measurement.", "The remaining notes are on the crystal's structure and ground state.", "r²SCAN can give a metal moments that are too large, or that the real one lacks, and can choose the wrong order."], "structure": {"cell": {"a": 3.245, "c": 5.947}, "sites": [["Ti", "1a", 0, 0, 0], ["Nb", "1a", 0, 0, 0.4832], ["V", "1b", 0.5, 0.5, 0.2486], ["Zn", "1b", 0.5, 0.5, 0.7527]], "relaxed_in": "r²SCAN", "starting_structure": "a calculated one from the Alexandria database"}, "values": {"unscreened_plasma_energy_of_free_electrons_eV": 3.12, "least_unscreened_plasma_energy_over_polarisations_eV": 2.7, "polarisation_of_plasmon_and_onset": "across c", "lowest_plasmon_eV": 17.59, "interband_onset_eV": null, "reflectance_percent": {"450 nm": 55, "550 nm": 52, "633 nm": 55, "650 nm": 56}, "permittivity_at_633_nm": {"ε1": 0.91, "ε2": 23}, "dip_in_reflectance": {"wavelength_nm": 550, "reflectance_percent": 51}, "interband_ε2": {"0.5 eV": 88, "0.75 eV": 58, "1 eV": 39, "1.25 eV": 29, "1.5 eV": 27, "2 eV": 22, "3 eV": 23, "5 eV": 8.4}, "colour_CIELAB": {"L*": 78, "a*": 2, "b*": -2, "C*": 3}, "sunlight_absorbed_by_an_opaque_piece_percent": 41, "daylight_through_a_10_nm_film_percent": 21, "width_of_hyperbolic_range_eV": 0.0, "absorption_of_a_small_sphere_in_water_um2_per_um3": {"400 to 700 nm": 11, "700 to 1350 nm": 4.8}, "mean_interband_ε2_from_800_to_2500_nm": 45}, "ground_state": {"method": "r²SCAN", "program": "dft", "energy_above_hull_meV_per_atom": 90, "magnetic_order": "antiferromagnetic"}, "notes_on_the_results": {"notes": ["The free electrons' plasma energy is 3.12 eV (3.3 across c and 2.7 along c). The plasmon is given for light polarised across c, where the crystal conducts best. That polarisation's ε₁ first rises through zero at 1.48 eV, but with an ε₂ of 25 that is too damped to count as a plasmon. The lowest zero that is sharp, or has little loss, is the plasmon at 17.59 eV.", "For light polarised across c, the ε₂ of the transitions between bands is already over 1 at 0.3 eV, the lowest energy that is looked at, so no onset is given. A clear window, in which it stays under 1 just above the plasmon, is looked for only where the plasmon lies under 5 eV.", "At 633 nm, depending on the polarisation, it reflects 56% across c and 54% along c, a contrast of 2 points.", "The absorption of a small sphere of it in water has no strong, clear peak between 0.5 and 5 eV, but rises to 61 μm² per μm³ by 5 eV. The sphere's plasmon needs ε₁ near −3.5 and a small ε₂.", "From 1.18 eV to 1.48 eV, ε₁ is negative for one polarisation and positive for another, and that is the widest of several such stretches. But to count as hyperbolic it has to be larger in size than ε₂ in both, and no such range is 0.05 eV wide. Within that stretch it comes nearest at 1.24 eV, where ε is −2.7 + 28i across c and 3.1 + 31i along c."]}, "run_times": {"this_property": ["r²SCAN single point with independent-particle optics (8 atoms, 1,728 k-points, 121 bands, k·p interpolation between the k-points, spin-polarised): 1.7 min on 16 vCPUs (AMD EPYC)."]}}